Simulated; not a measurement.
{"formula": "Ni8Pt2Sn", "space_group": "C2/m", "property": "band gap", "method": {"name": "HSE06, without phonons or spin–orbit coupling", "program": "dft", "known_error": "In our tests HSE06 closed several narrow gaps, of up to 0.3 eV, and an optical one of 0.75 eV. A zero can also be false where the real crystal has a lower symmetry."}, "notes": ["The remaining notes are on the crystal's structure and ground state.", "r²SCAN can give a metal moments that are too large, or that the real one lacks, and can choose the wrong order."], "structure": {"cell": {"a": 13.128, "b": 3.676, "c": 5.795, "beta": 105.76}, "sites": [["Ni", "4i", 0.0886, 0, 0.4605], ["Ni", "4i", 0.1828, 0, 0.9115], ["Ni", "4i", 0.3623, 0, 0.8171], ["Ni", "4i", 0.4563, 0, 0.2826], ["Pt", "4i", 0.277, 0, 0.3561], ["Sn", "2a", 0, 0, 0]], "relaxed_in": "r²SCAN", "starting_structure": "a calculated one from the Alexandria database"}, "values": {"band_gap_eV": 0.0}, "ground_state": {"method": "r²SCAN", "program": "dft", "energy_above_hull_meV_per_atom": 70, "band_gap_eV": 0.0, "band_gap_with_spin_orbit_eV": 0.0, "magnetic_order": "ferromagnetic"}, "notes_on_the_results": {"notes": ["Neither spin has a gap at the Fermi level in HSE06."]}, "run_times": {"this_property": ["HSE06 single point with band energies (11 atoms, 135 k-points, bands at 17 k-points, spin-polarised): 2.1 min on 16 vCPUs (AMD EPYC).", "HSE06 single point (11 atoms, 135 k-points, spin-polarised): 59 s on 16 vCPUs (AMD EPYC).", "Together these used 50 vCPU-minutes."]}}